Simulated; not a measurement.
{"material": "amorphous Al₄₉Si₁₉La₁₈Hf₁₄ oxynitride with 23% N", "family": "amorphous high-κ oxides", "design": {"base": "Al", "second": "Hf", "second_percent": 14, "third": "La", "third_percent": 18, "fourth": "Si", "fourth_percent": 19, "nitrogen": 23}, "nominal_atomic_percent": {"Al": 19.65, "Hf": 5.62, "La": 7.22, "N": 13.78, "O": 46.12, "Si": 7.62}, "method": "One cell of this glass, which learned potentials quenched from the melt and DFT then relaxed. One cell's values scatter about the glass's. Springs kept the hot anions from pairing. So fast a quench leaves more disorder than a real glass has, and the composition may really crystallise or unmix. VASP then calculated the cells in r²SCAN+rVV10 at one k-point, without spin. A cell counts as relaxed if no force is over 0.15 eV/Å. A learned potential proposes how the ions follow a strain or a field, and directions in which it slides are pinned. That can leave one cell's modulus a fifth too high. The moduli are Voigt's averages, an upper bound. Neighbours are counted within 1.32 times the cation's usual distance to its three nearest anions, and their means are over the cations. The mean bond length averages each kind of bond's median. The formation energy is from the elements' crystals and molecules, whose runs had their own cutoff and k-meshes, with no correction. The electrons' responses are plain r²SCAN's. The spectrum is of independent electrons on a finer mesh, with the empty bands raised by HSE06's shift. Tauc's line is fitted where α is 30,000 to 200,000 per cm, and no gap is given where it ends well below the cells' lowest transitions. The index is at 633 nm, from ε∞ in a finite field, with that spectrum's dispersion.", "check_against_measurements": {"summary": "Against measurements on dense films and bulk glasses of oxides and oxynitrides, this method's mean error, and its root-mean-square error in a change, were: density 1% low and 5% (45 cases); Young's modulus 18% low and 21% (29 cases); index 1% high and 3% (34 cases); dielectric constant κ 3% low and 37% (76 cases); Tauc gap 13% low and 23% (31 cases, and 1 with no value). Over amorphous materials of all sorts, they were 1% high and 2% for 50 bond lengths, and 1% high and 13% for 53 coordination numbers. No formation energy or thermal conductivity was compared.", "properties": {"density": {"bar": "met", "least_change_taken_as_resolved": "12%"}, "Young's modulus": {"bar": "missed, with an error in a change of 21% (23% among films), against a bar of 11% and 64% for predicting no change", "least_change_taken_as_resolved": "26%"}, "refractive index": {"bar": "missed, with an error in a change of 4.1% among films, against a bar of 3.5% and 19% for predicting no change", "least_change_taken_as_resolved": "7%"}, "dielectric constant κ": {"bar": "missed, with an error in a change of 37% (45% among films), against a bar of 15% and 90% for predicting no change", "least_change_taken_as_resolved": "57%"}, "Tauc gap": {"bar": "missed, with an error in a change of 23%, against a bar of 9% and 39% for predicting no change", "least_change_taken_as_resolved": "26%"}, "mean bond length": {"bar": "missed, with an error in a change of 2.7% among films, against a bar of 2% and 22% for predicting no change", "least_change_taken_as_resolved": "4%"}, "mean coordination number": {"bar": "missed, with an error in a change of 13% (15% among films), against a bar of 10% and 69% for predicting no change", "least_change_taken_as_resolved": "17%"}}}, "atoms_in_the_cell": {"Al": 21, "Hf": 6, "La": 7, "N": 14, "O": 47, "Si": 7}, "density_g_per_cm3": 4.669, "youngs_modulus_gpa": 107.855, "mean_coordination": 4.951, "mean_bond_length_angstrom": 2.027, "formation_energy_ev_per_atom": -2.872, "bulk_modulus_gpa": 90.849, "shear_modulus_gpa": 41.415, "failures": [], "structure_from_the_learned_potential": {"cubic_cell_side_angstrom": 11.039, "positions_angstrom": {"Al": [[8.703, 5.273, 1.159], [10.521, 8.504, 7.434], [7.256, 7.396, 3.324], [2.92, 5.978, 10.387], [10.265, 6.08, 3.239], [0.945, 4.513, 1.151], [6.451, 2.731, 1.531], [8.587, 3.161, 7.477], [6.722, 0.673, 6.575], [9.545, 3.16, 2.591], [9.988, 2.895, 10.238], [7.255, 4.527, 9.972], [5.233, 5.157, 0.627], [0.716, 2.154, 7.294], [3.226, 6.043, 7.174], [9.389, 1.724, 5.136], [3.695, 10.987, 9.331], [8.43, 9.789, 5.158], [1.854, 10.547, 6.909], [0.263, 7.279, 0.857], [8.299, 0.252, 0.304]], "Hf": [[3.664, 2.639, 7.328], [1.918, 10.137, 1.029], [7.739, 4.819, 4.777], [2.604, 2.49, 10.445], [6.149, 1.862, 9.845], [0.805, 4.667, 9.007]], "La": [[8.653, 7.54, 9.788], [6.881, 10.62, 2.864], [4.164, 5.498, 4.278], [4.613, 9.1, 5.992], [9.363, 0.101, 8.354], [1.694, 1.353, 4.162], [1.432, 8.401, 4.429]], "N": [[9.323, 0.123, 4.224], [4.212, 1.75, 9.124], [1.954, 3.124, 8.435], [8.648, 4.753, 6.567], [1.213, 5.971, 0.002], [0.787, 10.507, 2.71], [8.307, 1.61, 6.57], [5.962, 3.591, 10.871], [0.658, 3.262, 10.792], [10.414, 4.662, 2.095], [6.597, 10.294, 5.374], [3.703, 2.757, 4.033], [6.674, 0.148, 8.363], [6.736, 1.068, 0.687]], "O": [[2.361, 0.312, 10.475], [11.032, 2.172, 5.645], [8.025, 3.549, 1.767], [6.163, 1.818, 3.284], [9.127, 10.592, 1.654], [6.395, 6.456, 4.545], [3.43, 4.347, 10.872], [3.128, 1.967, 1.414], [10.042, 6.824, 7.637], [8.894, 3.204, 4.217], [9.04, 4.451, 10.432], [0.552, 0.427, 7.753], [0.976, 8.954, 6.7], [6.819, 5.882, 8.86], [3.905, 4.505, 6.676], [2.61, 10.295, 5.219], [10.199, 2.881, 8.4], [6.079, 8.324, 2.309], [6.36, 8.363, 8.917], [8.417, 6.031, 3.027], [3.552, 9.1, 1.52], [0.37, 4.803, 7.026], [4.972, 10.167, 10.195], [2.343, 1.492, 6.442], [5.281, 1.708, 6.021], [10.136, 9.043, 9.047], [4.364, 6.432, 1.731], [0.83, 8.811, 0.277], [8.265, 8.674, 3.82], [10.521, 1.724, 2.496], [2.362, 5.979, 8.68], [9.562, 6.899, 0.692], [4.634, 6.542, 10.188], [4.985, 3.946, 2.099], [4.662, 7.053, 7.558], [3.332, 10.184, 7.83], [7.395, 3.133, 8.763], [0.404, 7.233, 2.654], [7.055, 5.806, 0.483], [9.236, 9.354, 6.605], [10.318, 6.205, 4.999], [2.735, 6.772, 5.685], [3.942, 7.992, 3.8], [9.33, 1.311, 10.455], [2.252, 4.25, 2.395], [6.024, 3.874, 4.86], [7.756, 9.854, 10.386]], "Si": [[3.507, 3.204, 2.385], [5.295, 2.44, 4.519], [4.464, 7.977, 2.246], [10.221, 0.1, 2.765], [5.572, 6.905, 8.887], [10.113, 5.616, 6.519], [6.376, 9.943, 9.445]]}}, "structure_relaxed_by_dft": {"cubic_cell_side_angstrom": 11.012, "positions_angstrom": {"Al": [[8.665, 5.258, 1.154], [10.559, 8.387, 7.425], [7.232, 7.383, 3.305], [2.871, 5.993, 10.351], [10.218, 6.097, 3.225], [0.934, 4.528, 1.153], [6.434, 2.72, 1.542], [8.558, 3.144, 7.481], [6.715, 0.662, 6.568], [9.509, 3.167, 2.603], [9.953, 2.891, 10.217], [7.206, 4.511, 9.955], [5.169, 5.131, 0.613], [0.709, 2.245, 7.242], [3.183, 6.028, 7.143], [9.356, 1.706, 5.117], [3.68, 10.984, 9.319], [8.433, 9.705, 5.153], [1.858, 10.575, 6.876], [0.235, 7.306, 0.838], [8.291, 0.229, 0.296]], "Hf": [[3.657, 2.648, 7.329], [1.922, 10.149, 1.018], [7.735, 4.843, 4.788], [2.592, 2.511, 10.419], [6.149, 1.837, 9.84], [0.746, 4.682, 8.97]], "La": [[8.612, 7.46, 9.741], [6.89, 10.607, 2.861], [4.158, 5.48, 4.282], [4.638, 9.107, 5.997], [9.386, 0.035, 8.322], [1.679, 1.392, 4.131], [1.451, 8.402, 4.407]], "N": [[9.298, 0.09, 4.223], [4.208, 1.764, 9.121], [1.956, 3.144, 8.438], [8.657, 4.739, 6.574], [1.174, 5.984, 11.003], [0.807, 10.501, 2.711], [8.304, 1.584, 6.574], [5.927, 3.556, 10.859], [0.647, 3.29, 10.764], [10.378, 4.668, 2.102], [6.61, 10.242, 5.376], [3.709, 2.776, 4.044], [6.66, 0.136, 8.345], [6.737, 1.047, 0.722]], "O": [[2.329, 0.349, 10.435], [10.997, 2.167, 5.588], [8.001, 3.55, 1.763], [6.153, 1.815, 3.295], [9.132, 10.555, 1.64], [6.381, 6.463, 4.546], [3.417, 4.378, 10.875], [3.119, 1.951, 1.438], [10.261, 6.65, 7.69], [8.831, 3.192, 4.218], [9.003, 4.452, 10.399], [0.544, 0.488, 7.703], [0.991, 8.967, 6.679], [6.76, 5.849, 8.819], [3.916, 4.508, 6.671], [2.602, 10.316, 5.186], [10.172, 2.918, 8.39], [6.065, 8.32, 2.3], [6.325, 8.336, 8.89], [8.376, 6.011, 3.011], [3.531, 9.09, 1.532], [0.44, 4.604, 6.895], [4.963, 10.162, 10.188], [2.337, 1.525, 6.414], [5.28, 1.703, 6.023], [10.128, 8.942, 9.018], [4.349, 6.42, 1.739], [0.825, 8.834, 0.267], [8.283, 8.63, 3.785], [10.472, 1.724, 2.504], [2.312, 5.976, 8.642], [9.506, 6.899, 0.685], [4.585, 6.547, 10.147], [4.978, 3.944, 2.108], [4.615, 7.048, 7.517], [3.325, 10.194, 7.812], [7.354, 3.127, 8.746], [0.356, 7.268, 2.634], [7.015, 5.776, 0.457], [9.227, 9.164, 6.581], [10.295, 6.181, 4.988], [2.665, 6.712, 5.645], [3.943, 7.985, 3.812], [9.283, 1.303, 10.391], [2.241, 4.244, 2.402], [6.039, 3.876, 4.867], [7.752, 9.803, 10.352]], "Si": [[3.505, 3.202, 2.394], [5.295, 2.45, 4.533], [4.45, 7.965, 2.251], [10.206, 0.087, 2.767], [5.524, 6.89, 8.847], [10.168, 5.505, 6.48], [6.363, 9.909, 9.427]]}}, "run_times": ["melt and quench on the learned potential PET-MAD-S 1.6 (with VASP's single points, to correct its pressure), 6 runs (97 to 102 atoms): 3,932 to 7,378 s each on 4 vCPUs (AMD EPYC, Intel Xeon).", "r²SCAN+rVV10 relaxation in VASP, 6 runs (97 to 102 atoms): 368 to 960 s each on 16 vCPUs (AMD EPYC).", "r²SCAN response to a field in VASP, 4 runs (97 to 102 atoms): 1,752 to 2,486 s each on 16 vCPUs (AMD EPYC).", "r²SCAN+rVV10 force constants in VASP, 4 runs (97 to 102 atoms): 384 to 1,137 s each on 16 vCPUs (AMD EPYC).", "r²SCAN+rVV10 elastic constants in VASP, 5 runs (97 to 102 atoms): 1,009 to 2,526 s each on 16 vCPUs (AMD EPYC).", "HSE06 levels in VASP, 4 runs (97 to 102 atoms): 143 to 265 s each on 16 vCPUs (AMD EPYC, Intel Xeon).", "r²SCAN optical spectrum in VASP, 4 runs (97 to 102 atoms): 573 to 960 s each on 16 vCPUs (AMD EPYC).", "r²SCAN+rVV10 elastic constants in VASP, with no result: 1,313 s on 16 vCPUs (AMD EPYC)."]}